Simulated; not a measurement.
{"formula": "NaLiSi2O5·2H2O", "space_group": "C2/c", "property": "elastic stiffness", "method": {"name": "r²SCAN, from the stresses under strains of about 1% with the atoms relaxed, at 0 K", "program": "dft", "known_error": "In our tests of r²SCAN on semiconductors and insulators without moments, the bulk modulus was typically 6% from the measured one (167 crystals), and the shear modulus 4%, mostly too high (57)."}, "notes": ["The constants are the independent ones, in Voigt's notation, with x along a and y in the plane of a and b.", "The first three moduli are a polycrystal's, as Hill's means of Reuss's and Voigt's bounds, and they give the sound speeds and the Debye temperature. The hydrostatic bulk modulus is a single crystal's, in the limit of zero pressure. The minimum conductivity is Cahill's estimate of what vibrations alone would carry in the same solid fully disordered, at high temperature, and isn't the crystal's.", "An elastically stable crystal can still have unstable vibrations.", "The remaining notes are on the crystal's structure and ground state.", "The gap in r²SCAN is typically 20 to 30% too narrow, by our tests."], "values": {"bulk_modulus_GPa": 53.1, "shear_modulus_GPa": 39.4, "young_modulus_GPa": 94.7, "poisson_ratio": 0.2, "elastically_stable": true, "elastic_constants_GPa": {"C11": 120, "C12": 40.2, "C13": 26.7, "C22": 88.1, "C23": 21.0, "C33": 104, "C44": 42.5, "C55": 40.1, "C66": 47.1, "C15": 3.6, "C25": -10.3, "C35": -7.4, "C46": -12.7}, "density_g_per_cm3": 2.26, "hydrostatic_bulk_modulus_GPa": 51.9, "bulk_modulus_bounds_GPa": [51.9, 54.3], "shear_modulus_bounds_GPa": [37.8, 40.9], "universal_anisotropy_index": 0.46, "bulk_over_shear_modulus": 1.35, "young_moduli_along_x_y_z_GPa": [96.8, 70.4, 95.6], "linear_compressibilities_along_x_y_z_per_TPa": [3.88, 8.24, 7.14], "longitudinal_sound_speed_km_per_s": 6.83, "transverse_sound_speed_km_per_s": 4.17, "mean_sound_speed_km_per_s": 4.61, "debye_temperature_K": 639, "minimum_lattice_thermal_conductivity_W_per_m_K": 1.8}, "measured": ["Measured: density 2.24 g/cm³ (silinaite)."], "structure": {"cell": {"a": 14.35, "b": 8.283, "c": 5.031, "beta": 97.24}, "sites": [["Na", "4e", 0, 0.6416, 0.25], ["Li", "4e", 0, 0.0079, 0.25], ["H", "8f", 0.0847, 0.3051, 0.2692], ["H", "8f", 0.1566, 0.3967, 0.4733], ["Si", "8f", 0.1862, 0.0977, 0.0606], ["O", "4c", 0.25, 0.25, 0], ["O", "8f", 0.0761, 0.1299, 0.0131], ["O", "8f", 0.0905, 0.3916, 0.4021], ["O", "8f", 0.2199, 0.0498, 0.3754]], "relaxed_in": "r²SCAN", "starting_structure": "a measured one from the Crystallography Open Database"}, "ground_state": {"method": "r²SCAN", "program": "dft", "energy_above_hull_meV_per_atom": 0, "magnetic_order": "none"}, "run_times": {"this_property": ["r²SCAN relaxation in a fixed cell for the elastic constants, 9 runs (30 atoms, 72 k-points): from 14 s (4 steps) to 28 s (7 steps) on 16 vCPUs (AMD EPYC), summing to 2.9 min."]}}